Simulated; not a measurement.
{"formula": "K2Pu2O7", "space_group": "C2/c", "property": "refractive index and optical absorption", "method": {"name": "r²SCAN by independent particles, moved to HSE06's gap, without excitons, local fields, phonons or spin–orbit coupling", "program": "dft", "known_error": "We have no test on magnets, and in our tests on 54 other crystals with direct gaps over 1.2 eV, it missed the refractive index measured below the gap by 3% on average."}, "notes": ["Spin–orbit coupling, which is left out, splits a partly filled f shell, and may change the gap and this spectrum markedly.", "The onsets share the error of HSE06's gap. We have no test on such magnets, and in our tests on four magnetic dioxides of actinides HSE06 missed the measured gap by 0.3 eV on average.", "Coordinates of k are in the reciprocal axes of the conventional cell.", "The remaining notes are on the crystal's structure and ground state.", "A partly filled 5f shell has several states in r²SCAN, and a calculation can end in one that is up to 0.1 eV per atom above the lowest, with another gap and another ranking of the magnetic orders. An order of the 5f electrons can distort a crystal far more here than it really does: in our tests it strained a cubic one by 3.5%.", "r²SCAN puts the filled 5f levels of plutonium too high and the empty ones too low, so the real gap may be much wider than r²SCAN's, as it was by 1.5 to 2 eV in our tests of three dioxides.", "r²SCAN can choose the wrong magnetic order, or give one to a crystal that really has none."], "caution": "Some of these results are doubtful; see the notes after them.", "structure": {"cell": {"a": 13.639, "b": 8.091, "c": 8.085, "beta": 125.67}, "sites": [["K", "4a", 0, 0, 0], ["K", "4c", 0.25, 0.25, 0], ["Pu", "4b", 0, 0.5, 0], ["Pu", "4d", 0.25, 0.25, 0.5], ["O", "4e", 0, 0.5787, 0.25], ["O", "8f", 0.1203, 0.3338, 0.1604], ["O", "8f", 0.1364, 0.319, 0.5849], ["O", "8f", 0.168, 0.0541, 0.4137]], "relaxed_in": "r²SCAN", "starting_structure": "a calculated one from the Alexandria database"}, "values": {"refractive_index_at_long_wavelengths": 2.21, "electronic_permittivity": 4.87, "refractive_index_at_589_nm": 2.92, "refractive_index_at_589_nm_by_polarisation": {"along b": 2.66, "at 56° from c": 2.75, "at 21° from a": 3.29}, "birefringence_at_long_wavelengths": 0.198, "birefringence_at_589_nm": 0.631, "abbe_number": null, "onset_of_direct_absorption_at_1_per_μm_eV": 2.1, "onset_above_band_gap_eV": 0.08, "onset_of_direct_absorption_at_10_per_μm_eV": 2.2, "direct_absorption_at_589_nm_per_μm": 1.1, "efficiency_of_an_ideal_solar_cell_0.5_μm_thick_by_direct_absorption_percent": 19.8}, "ground_state": {"method": "r²SCAN", "program": "dft", "energy_above_hull_meV_per_atom": 40, "magnetic_order": "ferromagnetic", "kind_of_order_is_decided_in_this_method": false}, "notes_on_the_results": {"notes": ["Every transition is moved up by 1.39 eV, which makes the least direct gap 2.08 eV, as in HSE06. The band gap in HSE06 is 2.03 eV, and without phonons nothing is absorbed between the two.", "The transition across r²SCAN's least direct gap, at the zone-boundary point k = (0.5, 0.5, 0), is forbidden or nearly so: its Kane energy 2|p|²/m is under 0.01 eV. No transition at that point up to 3.0 eV higher has a mean Kane energy of 1 eV.", "The polarisations' onsets lie close together: their spread, from where one reaches 1 per μm to where all do, is 0.02 eV.", "Up to 9 eV, the mean ε₂, smoothed by 0.1 eV, has peaks of 5.0 at 2.4 eV, 2.9 at 4.4 eV and 3.8 at 7.0 eV.", "Light of 589 nm lies above the direct gap, so the index there is the real part of a complex one, which we haven't tested and which can change fast with the wavelength. The mean index doesn't rise from 656 nm to 486, where it is 2.52 and 2.15, so it has no Abbe number.", "Sunlight (AM1.5G) offers 14.0 mA/cm² above the band gap of 2.03 eV, of which a film 500 nm thick on a mirror, with no reflection at its front, absorbs 12.5 by direct transitions. With only the radiative loss of a perfect absorber with that gap, a film's efficiency would be 19.8%. That is as uncertain as the absorption near the edge.", "The shift exceeds the gap that it corrects, so the strength of the absorption near the edge is uncertain. Where that absorption is strong, the index is uncertain too, even at long wavelengths. In a magnet one shift for all transitions is crude, and those within an ion's own shell, which colour many such crystals, are missing. With Pu, spin–orbit coupling could lower the edge by anything from almost nothing to about 1.2 eV, and no value from this spectrum is corrected for that. If p, d or f levels of Pu form a band edge, spin–orbit coupling mixes them, which can brighten a weak or forbidden transition, though not one that parity forbids. r²SCAN misplaces the f levels of Pu, so the transitions from or to them are unreliable.", "The remaining notes are on the crystal's structure and ground state.", "The crystal's relaxation began in space group Imma with 22 atoms in the primitive cell, and didn't keep that symmetry.", "The crystal lies 40 meV per atom above another structure of this formula, one built by analogy with a form of K₂U₂O₇, in space group P-1.", "The ground state's moments on plutonium are the spins alone, without the orbital moments that spin–orbit coupling brings. The real moments on plutonium, and their order, may be quite different, or they may vanish.", "The magnetic order is undecided, since an order that lay near or below parallel spins in rougher runs has no final run on this structure."]}, "run_times": {"this_property": ["HSE06 single point with band energies, 2 runs (22 atoms, 3×3×3 k-mesh, bands at 6 k-points, spin-polarised): 13 to 15 min each on 16 vCPUs (AMD EPYC).", "PBEsol+U single point, 2 runs (22 atoms, 2×2×2 k-mesh, spin-polarised): 26 to 32 s each on 4 vCPUs (AMD EPYC).", "PBEsol+U search for the lowest filling of the orbitals (22 atoms, 2×2×2 k-mesh, spin-polarised, light settings): 3.1 min on 4 vCPUs (Intel Xeon).", "r²SCAN single point with independent-particle optics, 2 runs (22 atoms, 5×5×5 k-mesh, spin-polarised): 2.3 min (1 k-point for the optics, 78 empty bands) and 19 min (122 empty bands, k·p interpolation between the k-points) on 16 vCPUs (AMD EPYC).", "Together these used 13 vCPU-hours."]}}